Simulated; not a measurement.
{"formula": "CuMn5Br12", "space_group": "C2/m", "property": "magnetic ground state among collinear orders", "method": {"name": "r²SCAN+U+rVV10 (U = 1.7 eV on Mn)", "program": "dft", "known_error": "On oxides and halides with a U in our tests, it told rightly whether a magnet has a net moment or is an antiferromagnet in 158 of 184, missed measured ordered moments by 0.3 μB on average, and gave an order to 10 of 11 that really have none. Its competing phases and elements may have used any of our builds. Put on one zero, their energies agreed within 0.13 meV per atom in nine of ten, but about one magnetic run in fifty ended in another state."}, "notes": ["The moments are spins alone, and a site's is that within a sphere whose radius is about 0.4 of its atom's shortest bond.", "A label such as Mn1 counts that element's sites, in the structure's order.", "r²SCAN binds monovalent Cu in halides too weakly against divalent Cu and the metal, by 0.3 to 0.5 eV for each Cu atom in our tests against measurement. So it makes the real CuCl, CuBr and CuI unstable, and halides with less Cu too stable."], "caution": "Some of these results are doubtful; see the notes after them.", "structure": {"cell": {"a": 6.574, "b": 11.582, "c": 12.618, "beta": 81.1}, "sites": [["Cu", "2a", 0, 0, 0], ["Mn", "2d", 0, 0.5, 0.5], ["Mn", "4g", 0, 0.3278, 0], ["Mn", "4h", 0, 0.1675, 0.5], ["Br", "4i", 0.1298, 0, 0.6219], ["Br", "4i", 0.2718, 0, 0.113], ["Br", "8j", 0.1295, 0.3335, 0.6232], ["Br", "8j", 0.2064, 0.1643, 0.878]], "relaxed_in": "r²SCAN+U+rVV10 (U = 1.7 eV on Mn)", "starting_structure": "a guess, made by putting other elements into another crystal's structure, and relaxing or resizing it with learned potentials"}, "values": {"magnetic_order": "antiferromagnetic", "kind_of_order_is_decided_in_this_method": true, "net_moment_μB_per_formula_unit": 0.0, "site_moments_μB": {"Cu": [0.52, -0.52], "Mn1": [4.54, -4.54], "Mn2": [4.53, -4.53], "Mn3": [4.55, -4.55], "Br1": [0.06, -0.06], "Br2": [0.12, -0.12], "Br4": [0.04, -0.04]}, "list_of_orders": [{"order": "the ground state's order (spins opposed in all of the Mn2–Mn2 pairs at 3.77 Å, none of the Mn1–Mn3 pairs at 3.82 Å, all at 3.86 Å and all of the Mn2–Mn3 pairs at 6.59 Å)", "energy_meV_per_magnetic_atom": -7.6}, {"order": "spins opposed in all of the Mn2–Mn2 pairs at 3.77 Å, none of the Mn1–Mn3 pairs at 3.82 Å, all at 3.86 Å and half of the Mn2–Mn3 pairs at 6.59 Å", "energy_meV_per_magnetic_atom": -7.2}, {"order": "spins opposed in all of the Mn2–Mn2 pairs at 3.77 Å, none of the Mn1–Mn3 pairs at 3.82 Å, all at 3.86 Å and none of the Mn2–Mn3 pairs at 6.59 Å", "energy_meV_per_magnetic_atom": -6.8}, {"order": "Cu opposed to Mn", "energy_meV_per_magnetic_atom": -5.8}, {"order": "parallel spins", "energy_meV_per_magnetic_atom": 0}]}, "ground_state": {"method": "r²SCAN+U+rVV10", "program": "dft", "energy_above_hull_meV_per_atom": 14}, "notes_on_the_results": {"notes": ["By their coarse meshes of k-points, the list's energies can be several meV off.", "Spins are opposed in all of the Mn2–Mn2 pairs at 3.75 Å and in all of the Cu–Mn2 pairs at 3.80 Å. The spins form (010) layers 2.0 Å apart, three up and three down.", "This is the lowest state found from 54 collinear starts. The list's distances and energies, per Cu or Mn atom, are from rougher runs with fewer k-points, on the structure relaxed from parallel spins. With the two compared states relaxed and with the full k-points, this state lies 8.0 meV per Cu or Mn atom below parallel spins. The list leaves out further states, from −6.5 up.", "The electrons with a U may settle in several states, and this is the lowest that a search found in this cell.", "The crystal has moments on Cu, which has no U, and in our tests on such compounds the gap in r²SCAN+U+rVV10 was typically a third of HSE06's."]}}